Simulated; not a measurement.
{"material": "HfRu on ZnTe(001)", "family": "metallic compounds on III–V and II–VI semiconductors", "design": {"semiconductor": "ZnTe", "face": "(001)", "contact": "HfRu"}, "name": "HfRu on ZnTe(001)", "semiconductor": "ZnTe", "semiconductor_face": "(001)", "contact": "HfRu", "contact_structure": "relaxed from COD 1538250", "contact_space_group": "Pm-3m", "spin": "none, so any magnetic order is left out", "terminating_element": null, "segregated_element": null, "method": "Periodic cells of alternating semiconductor and contact, each with two interfaces and its own orientation of the contact, which takes the strain. The learned potential PET-MAD chose each cell's endings and arrangement. Our DFT code then relaxed all but the semiconductor's middle in r²SCAN (PAW, 480 eV). A barrier joins r²SCAN's Fermi level to the bulk's HSE06 band edges through the electrostatic potential in that middle, with spin–orbit coupling in the valence edge. It and the interface energy are means of the cell's two interfaces. The interface energy is against the bulk semiconductor and the strained contact, whose strain energy is the learned potential's, at the chemical potentials given, which are in the middle of any range that is left free, and against the pure element for any added atoms. That with no reservoir has each cell at the potentials that favour it least, of those that the two crystals allow. A relaxation has settled once its forces are under 0.12 eV/Å and the next step promises under 0.03 eV, or once they are under 0.35 eV/Å and two steps have gained under 0.03 eV.", "check_against_measurements": {"summary": "This method failed its comparison with measurements on such contacts. Against 47 published barriers of cleanly laid contacts on III–V crystals, nearly all pure metals and two on an antimony-covered face, it was 0.30 eV off (root mean square), and 0.19 eV too low on average. The difference between two contacts on one crystal was 0.22 eV off, which is worse than the 0.17 eV of predicting none, though the difference between two semiconductors under one metal did beat that. These compounds, the ordered alloys and interface energies are unchecked. So these values are this method's, and aren't known to be a real contact's.", "properties": {}}, "notes": ["with one cell, the barrier is that of the arrangement found, and another search could give a different one", "every interface is clean and at 0 K; the search lets the outer 3 to 4 Å of each crystal mix, which for a reactive metal can take up most or all of the contact, as that may be only 11 Å thick", "the search is short and can miss the lowest arrangement, and the barriers have no image lowering or band bending", "the k-mesh is shifted to leave out the zone's centre, so states at a band's very edge aren't sampled; a negative barrier means that the Fermi level lies in the band, and its size is rough", "VASP supplied the band edges' small steps from the k-mesh to the true extrema, and the spin–orbit shift", "the comparison with measurements above has no II–VI crystal; in a separate one, electron barriers on ZnS, ZnTe and CdTe were nearly 0.4 eV too low"], "caution": "Some of these results are doubtful; see the notes after them.", "electron_barrier_eV": 0.89, "hole_barrier_eV": 1.07, "hse06_band_gap_eV": 1.96, "interface_energy_J_per_m2": 0.97, "interface_energy_with_no_reservoir_J_per_m2": 2.02, "values_are": "means over the cells", "cells_without_a_result": 0, "barrier_standard_error_eV": 0.3, "barrier_standard_error_is": "from the difference between a cell's two interfaces", "chemical_potentials_against_the_elements_eV": {"Zn": -0.57, "Te": -0.57, "Hf": -0.86, "Ru": -0.86}, "cells": [{"contact_face": "(100)", "contact_strains_percent": [-0.2, -0.2], "area_angstrom2": 93.5, "formula": "Hf45Ru36Te43Zn35", "electron_barrier_eV": 0.89, "hole_barrier_eV": 1.07, "interface_energy_J_per_m2": 0.97, "rough_electron_barriers_at_the_semiconductors_upper_and_lower_faces_from_the_field_in_its_middle_eV": [1.18, 0.59], "k_mesh": [4, 4, 1], "largest_force_eV_per_angstrom": 0.082, "relaxation_settled": true, "thickest_mixed_layer_angstrom": 0.0, "contact_atoms": 81, "contact_atoms_over_3.6_angstrom_from_the_semiconductors": 61, "structure_from_the_learned_potential": {"lattice_angstrom": [[4.324, 8.647, 0.0], [-8.647, 4.324, 0.0], [1.417, 2.078, 40.002]], "species": ["Hf", "Hf", "Hf", "Hf", "Hf", "Hf", "Hf", "Hf", "Hf", "Ru", "Ru", "Ru", "Ru", "Ru", "Ru", "Ru", "Ru", "Ru", "Hf", "Hf", "Hf", "Hf", "Hf", "Hf", "Hf", "Hf", "Hf", "Te", "Te", "Te", "Te", "Te", "Te", "Te", "Zn", "Zn", "Zn", "Zn", "Zn", "Te", "Te", "Te", "Te", "Te", "Zn", "Zn", "Zn", "Zn", "Zn", "Te", "Te", "Te", "Te", "Te", "Zn", "Zn", "Zn", "Zn", "Zn", "Te", "Te", "Te", "Te", "Te", "Zn", "Zn", "Zn", "Zn", "Zn", "Te", "Te", "Te", "Te", "Te", "Zn", "Zn", "Zn", "Zn", "Zn", "Te", "Te", "Te", "Te", "Te", "Zn", "Zn", "Zn", "Zn", "Zn", "Te", "Te", "Te", "Te", "Te", "Zn", "Zn", "Zn", "Zn", "Zn", "Te", "Te", "Te", "Te", "Te", "Te", "Hf", "Hf", "Hf", "Hf", "Hf", "Hf", "Hf", "Hf", "Hf", "Ru", "Ru", "Ru", "Ru", "Ru", "Ru", "Ru", "Ru", "Ru", "Hf", "Hf", "Hf", "Hf", "Hf", "Hf", "Hf", "Hf", "Hf", "Ru", "Ru", "Ru", "Ru", "Ru", "Ru", "Ru", "Ru", "Ru", "Hf", "Hf", "Hf", "Hf", "Hf", "Hf", "Hf", "Hf", "Hf", "Ru", "Ru", "Ru", "Ru", "Ru", "Ru", "Ru", "Ru", "Ru"], "cartesian_positions_angstrom": [[-4.312, 10.174, -16.114], [-1.425, 8.729, -16.093], [-5.758, 7.286, -16.095], [-2.874, 5.835, -16.07], [1.446, 7.288, -16.054], [0.001, 4.399, -16.049], [-7.185, 4.406, -16.052], [-1.429, 1.519, -16.045], [-4.302, 2.96, -16.018], [-3.597, 8.005, -14.51], [3.608, 8.019, -14.462], [0.721, 2.24, -14.45], [2.162, 5.124, -14.409], [0.736, 9.451, -14.4], [-2.159, 3.67, -14.369], [-0.732, 6.558, -14.336], [-2.144, 10.891, -14.344], [-5.025, 5.135, -14.311], [-1.487, 8.732, -12.879], [-4.348, 10.206, -12.898], [-5.787, 7.384, -12.844], [-2.909, 5.858, -12.805], [1.391, 7.253, -12.694], [-7.132, 4.391, -12.727], [-0.032, 4.394, -12.692], [-1.384, 1.459, -12.715], [-4.269, 2.938, -12.61], [0.952, 2.236, -10.871], [3.672, 7.84, -10.879], [-3.619, 8.146, -10.806], [0.347, 9.209, -10.726], [-2.296, 4.195, -10.45], [1.407, 5.48, -10.301], [-6.028, 3.502, -10.014], [-0.203, 4.335, -8.575], [-8.203, 4.247, -8.532], [-4.156, 4.382, -8.5], [-4.237, 8.648, -8.344], [0.074, 8.72, -8.213], [0.037, 10.902, -6.838], [-4.318, 6.467, -6.918], [-4.318, 10.808, -6.918], [-0.002, 2.139, -7.023], [-0.052, 6.488, -6.906], [2.162, 6.486, -5.35], [-2.162, 2.162, -5.35], [-2.162, 6.486, -5.35], [-2.162, 10.809, -5.35], [-6.486, 6.486, -5.35], [2.162, 8.647, -3.822], [-2.162, 4.324, -3.822], [-2.162, 8.647, -3.822], [-6.486, 4.324, -3.822], [-6.486, 8.647, -3.822], [-4.324, 8.647, -2.293], [0.0, 0.0, -2.293], [0.0, 4.324, -2.293], [0.0, 8.647, -2.293], [-4.324, 4.324, -2.293], [-4.324, 10.809, -0.764], [0.0, 2.162, -0.764], [0.0, 6.486, -0.764], [0.0, 10.809, -0.764], [-4.324, 6.486, -0.764], [-2.162, 6.486, 0.764], [-2.162, 10.809, 0.764], [-6.486, 6.486, 0.764], [2.162, 6.486, 0.764], [-2.162, 2.162, 0.764], [-2.162, 8.647, 2.293], [-6.486, 4.324, 2.293], [-6.486, 8.647, 2.293], [2.162, 8.647, 2.293], [-2.162, 4.324, 2.293], [0.0, 4.324, 3.822], [0.0, 8.647, 3.822], [-4.324, 4.324, 3.822], [-4.324, 8.647, 3.822], [-8.647, 4.324, 3.822], [0.0, 6.486, 5.35], [0.0, 10.809, 5.35], [-4.324, 6.486, 5.35], [-4.324, 10.809, 5.35], [0.0, 2.162, 5.35], [-6.483, 6.516, 6.871], [2.16, 6.452, 6.87], [-2.14, 2.177, 6.849], [-2.161, 6.485, 6.902], [-2.184, 10.793, 6.847], [2.214, 8.643, 8.36], [-6.543, 4.324, 8.36], [-2.2, 4.295, 8.44], [-2.12, 8.675, 8.441], [2.163, 4.322, 8.514], [0.107, 9.635, 9.618], [-4.431, 3.357, 9.622], [-0.058, 4.039, 9.924], [-4.264, 8.937, 9.925], [-4.327, 12.971, 9.908], [0.389, 1.976, 11.752], [-4.724, 10.995, 11.755], [-3.788, 7.402, 12.066], [-0.55, 5.563, 12.066], [0.704, 8.986, 12.157], [-5.041, 3.977, 12.161], [-5.872, 6.35, 14.043], [1.527, 6.621, 14.044], [-1.365, 0.83, 14.092], [-1.402, 7.855, 14.09], [-2.942, 5.115, 14.091], [-2.976, 12.14, 14.094], [0.003, 3.705, 14.185], [-4.347, 9.263, 14.185], [-0.007, 10.805, 14.262], [2.156, 4.314, 15.691], [-2.149, 2.888, 15.706], [-2.187, 10.065, 15.702], [-7.926, 5.737, 15.765], [3.59, 7.218, 15.766], [-0.728, 5.792, 15.798], [-3.608, 7.163, 15.797], [-5.063, 4.337, 15.808], [0.73, 8.618, 15.808], [-5.778, 6.469, 17.411], [1.44, 6.485, 17.411], [2.882, 9.366, 17.422], [-2.89, 5.04, 17.433], [-1.446, 7.914, 17.429], [-2.895, 12.236, 17.417], [0.0, 3.604, 17.436], [-4.34, 9.35, 17.431], [-0.006, 10.801, 17.462], [0.711, 1.436, 19.051], [-5.054, 4.314, 19.066], [-2.166, 2.879, 19.046], [3.594, 7.198, 19.052], [-2.172, 10.077, 19.035], [0.716, 8.643, 19.067], [2.153, 4.316, 19.04], [-3.614, 7.195, 19.065], [-0.725, 5.758, 19.065], [-2.894, 12.246, 20.665], [-0.008, 10.804, 20.682], [2.873, 9.364, 20.684], [-4.336, 9.361, 20.671], [-1.451, 7.919, 20.683], [1.431, 6.48, 20.683], [-5.775, 6.48, 20.682], [-2.89, 5.039, 20.698], [-0.008, 3.598, 20.687], [0.71, 1.437, 22.302], [-5.048, 4.321, 22.318], [-2.173, 2.878, 22.31], [3.585, 7.203, 22.302], [-2.173, 10.082, 22.278], [0.706, 8.64, 22.322], [2.152, 4.318, 22.3], [-3.61, 7.197, 22.324], [-0.734, 5.758, 22.32]]}, "structure_relaxed_in_r2scan": {"lattice_angstrom": [[4.324, 8.647, 0.0], [-8.647, 4.324, 0.0], [1.386, 2.094, 39.913]], "species": ["Hf", "Hf", "Hf", "Hf", "Hf", "Hf", "Hf", "Hf", "Hf", "Ru", "Ru", "Ru", "Ru", "Ru", "Ru", "Ru", "Ru", "Ru", "Hf", "Hf", "Hf", "Hf", "Hf", "Hf", "Hf", "Hf", "Hf", "Te", "Te", "Te", "Te", "Te", "Te", "Te", "Zn", "Zn", "Zn", "Zn", "Zn", "Te", "Te", "Te", "Te", "Te", "Zn", "Zn", "Zn", "Zn", "Zn", "Te", "Te", "Te", "Te", "Te", "Zn", "Zn", "Zn", "Zn", "Zn", "Te", "Te", "Te", "Te", "Te", "Zn", "Zn", "Zn", "Zn", "Zn", "Te", "Te", "Te", "Te", "Te", "Zn", "Zn", "Zn", "Zn", "Zn", "Te", "Te", "Te", "Te", "Te", "Zn", "Zn", "Zn", "Zn", "Zn", "Te", "Te", "Te", "Te", "Te", "Zn", "Zn", "Zn", "Zn", "Zn", "Te", "Te", "Te", "Te", "Te", "Te", "Hf", "Hf", "Hf", "Hf", "Hf", "Hf", "Hf", "Hf", "Hf", "Ru", "Ru", "Ru", "Ru", "Ru", "Ru", "Ru", "Ru", "Ru", "Hf", "Hf", "Hf", "Hf", "Hf", "Hf", "Hf", "Hf", "Hf", "Ru", "Ru", "Ru", "Ru", "Ru", "Ru", "Ru", "Ru", "Ru", "Hf", "Hf", "Hf", "Hf", "Hf", "Hf", "Hf", "Hf", "Hf", "Ru", "Ru", "Ru", "Ru", "Ru", "Ru", "Ru", "Ru", "Ru"], "cartesian_positions_angstrom": [[-4.281, 10.16, -16.079], [-1.392, 8.713, -16.06], [-5.726, 7.27, -16.067], [-2.838, 5.819, -16.042], [1.482, 7.275, -16.019], [0.038, 4.384, -16.016], [-7.151, 4.388, -16.027], [-1.391, 1.504, -16.018], [-4.264, 2.941, -15.994], [-3.568, 7.992, -14.471], [3.661, 8.0, -14.434], [0.768, 2.222, -14.433], [2.201, 5.106, -14.404], [0.784, 9.435, -14.37], [-2.112, 3.646, -14.34], [-0.688, 6.544, -14.348], [-2.099, 10.872, -14.361], [-4.977, 5.103, -14.331], [-1.442, 8.717, -12.877], [-4.308, 10.192, -12.894], [-5.749, 7.324, -12.856], [-2.854, 5.831, -12.816], [1.427, 7.267, -12.71], [-7.076, 4.364, -12.737], [0.042, 4.384, -12.699], [-1.292, 1.452, -12.722], [-4.202, 2.9, -12.645], [0.964, 2.244, -10.863], [3.662, 7.845, -10.909], [-3.587, 8.118, -10.834], [0.35, 9.219, -10.722], [-2.316, 4.176, -10.475], [1.452, 5.492, -10.226], [-6.069, 3.499, -9.983], [-0.188, 4.329, -8.582], [-8.24, 4.262, -8.532], [-4.186, 4.434, -8.527], [-4.305, 8.682, -8.396], [-0.0, 8.733, -8.208], [0.036, 10.927, -6.826], [-4.333, 6.503, -6.912], [-4.321, 10.819, -6.903], [-0.015, 2.149, -7.003], [-0.062, 6.488, -6.884], [2.162, 6.486, -5.35], [-2.162, 2.162, -5.35], [-2.162, 6.486, -5.35], [-2.162, 10.809, -5.35], [-6.486, 6.486, -5.35], [2.162, 8.647, -3.822], [-2.162, 4.324, -3.822], [-2.162, 8.647, -3.822], [-6.486, 4.324, -3.822], [-6.486, 8.647, -3.822], [-4.324, 8.647, -2.293], [0.0, 0.0, -2.293], [0.0, 4.324, -2.293], [0.0, 8.647, -2.293], [-4.324, 4.324, -2.293], [-4.324, 10.809, -0.764], [0.0, 2.162, -0.764], [0.0, 6.486, -0.764], [0.0, 10.809, -0.764], [-4.324, 6.486, -0.764], [-2.162, 6.486, 0.764], [-2.162, 10.809, 0.764], [-6.486, 6.486, 0.764], [2.162, 6.486, 0.764], [-2.162, 2.162, 0.764], [-2.162, 8.647, 2.293], [-6.486, 4.324, 2.293], [-6.486, 8.647, 2.293], [2.162, 8.647, 2.293], [-2.162, 4.324, 2.293], [0.0, 4.324, 3.822], [0.0, 8.647, 3.822], [-4.324, 4.324, 3.822], [-4.324, 8.647, 3.822], [-8.647, 4.324, 3.822], [0.0, 6.486, 5.35], [0.0, 10.809, 5.35], [-4.324, 6.486, 5.35], [-4.324, 10.809, 5.35], [0.0, 2.162, 5.35], [-6.487, 6.511, 6.889], [2.163, 6.46, 6.889], [-2.138, 2.176, 6.874], [-2.162, 6.486, 6.913], [-2.186, 10.794, 6.874], [2.203, 8.643, 8.375], [-6.528, 4.328, 8.375], [-2.184, 4.306, 8.431], [-2.142, 8.665, 8.433], [2.16, 4.324, 8.512], [0.073, 9.633, 9.629], [-4.398, 3.336, 9.628], [-0.054, 4.047, 9.945], [-4.273, 8.92, 9.946], [-4.325, 12.97, 9.914], [0.391, 1.967, 11.791], [-4.725, 11.0, 11.791], [-3.745, 7.465, 12.133], [-0.59, 5.499, 12.134], [0.658, 8.932, 12.167], [-4.994, 4.032, 12.167], [-5.78, 6.408, 14.084], [1.446, 6.555, 14.084], [-1.431, 0.735, 14.111], [-1.424, 7.877, 14.12], [-2.911, 5.087, 14.118], [-2.907, 12.231, 14.108], [-0.004, 3.616, 14.221], [-4.331, 9.348, 14.219], [-0.008, 10.806, 14.265], [2.154, 4.32, 15.722], [-2.162, 2.884, 15.748], [-2.18, 10.08, 15.743], [-7.927, 5.739, 15.743], [3.586, 7.225, 15.741], [-0.73, 5.778, 15.782], [-3.612, 7.186, 15.782], [-5.059, 4.33, 15.801], [0.72, 8.634, 15.8], [-5.777, 6.479, 17.393], [1.434, 6.485, 17.394], [2.88, 9.363, 17.4], [-2.891, 5.046, 17.414], [-1.451, 7.918, 17.411], [-2.896, 12.248, 17.394], [-0.004, 3.602, 17.42], [-4.338, 9.361, 17.415], [-0.008, 10.806, 17.441], [0.712, 1.439, 19.017], [-5.052, 4.322, 19.033], [-2.166, 2.88, 19.026], [3.593, 7.201, 19.016], [-2.173, 10.083, 19.018], [0.715, 8.642, 19.034], [2.153, 4.32, 19.015], [-3.614, 7.2, 19.032], [-0.727, 5.759, 19.031], [-2.893, 12.25, 20.627], [-0.008, 10.806, 20.645], [2.872, 9.365, 20.645], [-4.334, 9.364, 20.634], [-1.448, 7.919, 20.644], [1.432, 6.482, 20.645], [-5.771, 6.48, 20.643], [-2.887, 5.04, 20.656], [-0.005, 3.599, 20.646], [0.709, 1.441, 22.248], [-5.045, 4.326, 22.269], [-2.168, 2.881, 22.264], [3.587, 7.207, 22.253], [-2.172, 10.084, 22.244], [0.713, 8.64, 22.273], [2.152, 4.32, 22.248], [-3.609, 7.196, 22.273], [-0.73, 5.758, 22.27]]}}], "notes_on_the_results": {"notes": ["in cell 1 the two interfaces together are rich in the semiconductor's anions, as the search could choose among a face's endings and add atoms; a real contact with fewer to draw on could have another barrier", "the search could add or remove atoms at the chemical potentials given, as if from a reservoir, and the interface energy includes what that gained; had the two crystals been their only source, with pure elements left over, the same cells would give 2.02 J/m², or less if those elements reacted in turn", "the calculated gap is 0.2 to 0.4 eV narrower than the measured one"]}, "run_times": ["structure search with the learned potential PET-MAD, 5 runs (69 to 175 atoms): 415 to 926 s each on 16 vCPUs (AMD EPYC).", "r²SCAN relaxation in our DFT code (159 atoms): 843 s on 16 vCPUs (AMD EPYC).", "r²SCAN single point in our DFT code (159 atoms): 1,288 s on 60 vCPUs (AMD EPYC)."]}